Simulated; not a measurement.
{"material": "ScIr3B4", "space_group": "P6_3/m (176)", "method": "Plane-wave PAW DFT in our DFT code, on a perfect, fully ordered crystal, which may really be disordered, or stable only at another pressure or temperature. The main method, r²SCAN, relaxed it at 0 K within its space group, and searched its primitive cell for a lower electronic or magnetic state. Its Fermi surface is in r²SCAN, PBEsol, LAK (the meta-GGA of Lebeda, Aschebrock and Kümmel), HSE06 and r²SCAN with spin–orbit coupling, all from that structure and any moments, with no further search. Spin–orbit coupling is left out unless it's named. The interpolated bands were cut into sheets at a row of energies, for a thermal mean at 295 K, and Chambers's formula was summed over the electrons' semiclassical orbits on them, without magnetic breakdown. Except in any section on phonons, the scattering isn't calculated. Every state is assumed to have either the same mean free path λ or the same relaxation time, whose size then cancels from the weak-field Hall coefficient.", "definitions": "The Hall tensor R is that of E = (R B) × J, and is negative for electrons. Its mean is a third of its trace. The Hall density is 1/|eR|, from that mean, and counts the carriers only for a single round pocket. ρλ is the resistivity times an equal path, and its mean is that of the mean conductivity. The Hall mobility is the size of the mean R over the mean resistivity, so in an anisotropic metal it mixes directions. It's left out where the anisotropy is extreme, or puts it above the mobility for every choice of axes. The ballistic conductance is per area of the named plane. x lies along a, y in the plane of a and b, and z at right angles to both.", "tests": "Our tests, as shares of a Hall tensor's largest component (or of 0.5e-10 m³/C, if that is more), for assumed scattering: in the main method, finer meshes and sheets moved about 4,000 metals' tensors at 0 K by a median 0.3%, about one in 100 by over 10%, and the worst by 56%. Our own sum over the triangles stands in for the orbits where the usual sheets failed, where ρλ differs over tenfold between directions, or where the tensors at 0 and 295 K lie very far apart. In PBEsol, VASP with BoltzTraP2 repeated 131 cells of up to 8 atoms within a median 2.5% for equal paths and 5% for equal times, though a tenth were over about 20% off, and the worst 73%. The finer settings moved the mean transverse magnetoresistance at 100 T nm by a median 0.3% of itself and up to 20%, where it's over 0.001%. HSE06's k-mesh is twice as coarse as the others', and neither it nor the phonons' meshes were tested.", "lab_check": "Our Hall coefficients missed their lab check, which was fixed beforehand for equal paths. In 15 nonmagnetic compounds at room temperature, two of them silicides and none an aluminide, the main method's differed from the measured ones by a median 59%, with one sign wrong, and 5 of 14 elements' signs were wrong too. For equal times the compounds' differed by 57%, with no sign wrong. With the phonons' own scattering they differed by 39%, with no sign wrong, in the 14 that gave a value. Most of the measurements are of films or were read off figures, and three doubtful ones were left out. Other studies of three of our worst misses, which we looked for only afterwards, differ from those used by up to tenfold and lie nearer to ours, so these figures may overstate our errors up to twofold.", "series": ["Crystals in P6_3/m with 2+6 B, 6 Ir and 2 X in the primitive cell: Hall coefficients"], "with_the_phonons'_scattering": "Its phonons weren't calculated, so its stability is unchecked too.", "Hall_coefficient_at_295_K_for_assumed_scattering_1e-10_m3_C": {"r²SCAN": {"equal_mean_free_paths": {"field along a": 28.2, "field along c": 14.3, "mean": 23.5}, "equal_relaxation_times": {"field along a": 48.3, "field along c": 19.0, "mean": 38.5}}, "PBEsol": {"equal_mean_free_paths": {"field along a": 26.8, "field along c": 15.2, "mean": 22.9}, "equal_relaxation_times": {"field along a": 45.4, "field along c": 19.8, "mean": 36.9}}, "LAK": {"equal_mean_free_paths": {"field along a": 33.3, "field along c": 14.0, "mean": 26.8}, "equal_relaxation_times": {"field along a": 53.4, "field along c": 17.0, "mean": 41.3}}, "HSE06": {"equal_mean_free_paths": {"field along a": 38.3, "field along c": 18.1, "mean": 31.6}, "equal_relaxation_times": {"field along a": 52.8, "field along c": 22.3, "mean": 42.6}}, "r²SCAN with spin–orbit coupling": {"equal_mean_free_paths": {"field along a": 26.2, "field along c": 30.5, "mean": 27.6}, "equal_relaxation_times": {"field along a": 46.1, "field along c": 17.8, "mean": 36.7}}}, "its_mean_for_equal_paths": {"sign": "All 5 methods with a value have it positive, though they share that assumption.", "range_across_methods_1e-10_m3_C": 8.7, "as_percent_of_their_mean_size": 33.0}, "from_that_mean": {"r²SCAN": {"sign": "as of holes", "Hall_density_1e22_per_cm3": 0.265, "Hall_density_per_atom": 0.0285, "Hall_mobility_for_each_nm_of_path_cm2_V_s": 4.39}, "PBEsol": {"sign": "as of holes", "Hall_density_1e22_per_cm3": 0.272, "Hall_density_per_atom": 0.0293, "Hall_mobility_for_each_nm_of_path_cm2_V_s": 4.32}, "LAK": {"sign": "as of holes", "Hall_density_1e22_per_cm3": 0.233, "Hall_density_per_atom": 0.025, "Hall_mobility_for_each_nm_of_path_cm2_V_s": 4.74}, "HSE06": {"sign": "as of holes", "Hall_density_1e22_per_cm3": 0.198, "Hall_density_per_atom": 0.0213, "Hall_mobility_for_each_nm_of_path_cm2_V_s": 5.18}, "r²SCAN with spin–orbit coupling": {"sign": "as of holes", "Hall_density_1e22_per_cm3": 0.226, "Hall_density_per_atom": 0.0243, "Hall_mobility_for_each_nm_of_path_cm2_V_s": 4.03}}, "by_band_in_r²SCAN_for_equal_paths": {"about": "The bands near the Fermi level, upwards in energy, but for those with next to no part. Two that a screw axis sticks together on a face of the zone count as one.", "bands": [{"percent_of_the_conductivity": 61.9, "part_of_the_mean_Hall_coefficient_1e-10_m3_C": 40.3}, {"percent_of_the_conductivity": 38.1, "part_of_the_mean_Hall_coefficient_1e-10_m3_C": -16.8}]}, "magnetoresistance": {"about": "The rise of the resistivity in a field, in % and to no finer than 0.001, for equal paths. It depends only on the field times the path. A mean is over fields and currents along x, y and z. These values have no lab check.", "transverse_mean": {"r²SCAN": {"100 T nm": 2.9, "1000 T nm": 95.0}, "PBEsol": {"100 T nm": 2.8, "1000 T nm": 94.0}, "LAK": {"100 T nm": 3.1, "1000 T nm": 98.0}, "HSE06": {"100 T nm": 3.2, "1000 T nm": 110.0}, "r²SCAN with spin–orbit coupling": {"100 T nm": 2.7, "1000 T nm": 98.0}}, "longitudinal_mean": {"r²SCAN": {"100 T nm": 0.83, "1000 T nm": 13.0}, "PBEsol": {"100 T nm": 0.8, "1000 T nm": 13.0}, "LAK": {"100 T nm": 0.88, "1000 T nm": 13.0}, "HSE06": {"100 T nm": 0.91, "1000 T nm": 13.0}, "r²SCAN with spin–orbit coupling": {"100 T nm": 0.74, "1000 T nm": 15.0}}, "in_r²SCAN_at_100_T_nm": {"field along x": {"current along x": 1.0, "current along y": 2.5, "current along z": 4.5}, "field along y": {"current along x": 2.5, "current along y": 0.99, "current along z": 4.5}, "field along z": {"current along x": 1.7, "current along y": 1.7, "current along z": 0.46}}}, "Fermi_surface": {"r²SCAN": {"rho_lambda_1e-16_ohm_m2": {"along a": 62.0, "along c": 42.2, "mean": 53.6}, "mean_speed_1e5_m_s": 4.38, "ballistic_conductance_1e15_S_m2": {"(0001)": 0.166, "(10-10)": 0.128, "(11-20)": 0.128, "(10-11)": 0.156}}, "PBEsol": {"rho_lambda_1e-16_ohm_m2": {"along a": 62.5, "along c": 40.9, "mean": 53.1}, "mean_speed_1e5_m_s": 4.22, "ballistic_conductance_1e15_S_m2": {"(0001)": 0.169, "(10-10)": 0.128, "(11-20)": 0.127, "(10-11)": 0.159}}, "LAK": {"rho_lambda_1e-16_ohm_m2": {"along a": 63.2, "along c": 46.8, "mean": 56.6}, "mean_speed_1e5_m_s": 4.42, "ballistic_conductance_1e15_S_m2": {"(0001)": 0.152, "(10-10)": 0.124, "(11-20)": 0.124, "(10-11)": 0.144}}, "HSE06": {"rho_lambda_1e-16_ohm_m2": {"along a": 69.6, "along c": 48.9, "mean": 61.0}, "mean_speed_1e5_m_s": 5.26, "ballistic_conductance_1e15_S_m2": {"(0001)": 0.144, "(10-10)": 0.113, "(11-20)": 0.113, "(10-11)": 0.136}}, "r²SCAN with spin–orbit coupling": {"rho_lambda_1e-16_ohm_m2": {"along a": 81.6, "along c": 51.9, "mean": 68.5}, "mean_speed_1e5_m_s": 3.33, "ballistic_conductance_1e15_S_m2": {"(0001)": 0.128, "(10-10)": 0.0978, "(11-20)": 0.0968, "(10-11)": 0.124}}}, "at_0_K": {"Hall_coefficient_1e-10_m3_C": {"r²SCAN": {"equal_mean_free_paths": {"field along a": 31.0, "field along c": 15.3, "mean": 25.8}, "equal_relaxation_times": {"field along a": 49.7, "field along c": 19.9, "mean": 39.8}}, "PBEsol": {"equal_mean_free_paths": {"field along a": 28.8, "field along c": 15.8, "mean": 24.5}, "equal_relaxation_times": {"field along a": 46.6, "field along c": 20.5, "mean": 37.9}}, "LAK": {"equal_mean_free_paths": {"field along a": 37.7, "field along c": 15.5, "mean": 30.3}, "equal_relaxation_times": {"field along a": 56.0, "field along c": 18.5, "mean": 43.5}}, "HSE06": {"equal_mean_free_paths": {"field along a": 44.0, "field along c": 19.6, "mean": 35.8}, "equal_relaxation_times": {"field along a": 56.2, "field along c": 24.4, "mean": 45.6}}, "r²SCAN with spin–orbit coupling": {"equal_mean_free_paths": {"field along a": 27.8, "field along c": 34.7, "mean": 30.1}, "equal_relaxation_times": {"field along a": 51.7, "field along c": 25.9, "mean": 43.1}}}, "largest_change_of_a_component_with_finer_meshes_and_sheets_in_r²SCAN": {"equal_mean_free_paths": {"1e-10_m3_C": 0.1, "percent_of_the_largest_component": 0.3}, "equal_relaxation_times": {"1e-10_m3_C": 0.11, "percent_of_the_largest_component": 0.2}}}, "copper_calculated_likewise": {"Hall_coefficient_at_295_K_1e-10_m3_C": {"with_the_phonons'_scattering": {"r²SCAN": -0.399, "PBEsol": -0.389, "RPBE": -0.477}, "equal_mean_free_paths": {"r²SCAN": -0.357, "PBEsol": -0.358, "LAK": -0.35, "HSE06": -0.375}, "equal_relaxation_times": {"r²SCAN": -0.452, "PBEsol": -0.453, "LAK": -0.444, "HSE06": -0.472}}, "transverse_magnetoresistance_at_100_T_nm_percent": {"r²SCAN": 0.027, "PBEsol": 0.027, "LAK": 0.027, "HSE06": 0.028}}, "structure_in_r²SCAN": {"conventional_cell": {"lengths_A": [7.5813, 7.5813, 3.4565], "angles_deg": [90.0, 90.0, 120.0]}, "primitive_vectors_A": [[7.5813, 0.0, 0.0], [-3.7907, 6.5656, 0.0], [0.0, 0.0, 3.4565]], "fractional_sites": [["Sc", 0.3333, 0.6667, 0.25], ["Sc", 0.6667, 0.3333, 0.75], ["Ir", 0.3295, 0.0765, 0.25], ["Ir", 0.9235, 0.253, 0.25], ["Ir", 0.747, 0.6705, 0.25], ["Ir", 0.6705, 0.9235, 0.75], ["Ir", 0.0765, 0.747, 0.75], ["Ir", 0.253, 0.3295, 0.75], ["B", 0.0, 0.0, 0.0], ["B", 0.0, 0.0, 0.5], ["B", 0.4515, 0.4012, 0.25], ["B", 0.5988, 0.0503, 0.25], ["B", 0.9497, 0.5485, 0.25], ["B", 0.5485, 0.5988, 0.75], ["B", 0.4012, 0.9497, 0.75], ["B", 0.0503, 0.4515, 0.75]]}, "run_times": ["r²SCAN relaxation of the crystal, with a search for lower electronic states, in our DFT code (16 atoms): 281 s on 32 vCPUs (Intel Xeon).", "r²SCAN Fermi sheets at 295 K, with their orbits in a magnetic field, in our DFT code (16 atoms): 113 s on 16 vCPUs (AMD EPYC).", "r²SCAN Fermi sheets at 0 K, with their orbits in a magnetic field, in our DFT code, 2 runs (16 atoms): 60 to 101 s each on 16 vCPUs (Intel Xeon).", "PBEsol Fermi sheets at 295 K, with their orbits in a magnetic field, in our DFT code (16 atoms): 52 s on 16 vCPUs (AMD EPYC 9R45).", "PBEsol Fermi sheets at 0 K, with their orbits in a magnetic field, in our DFT code (16 atoms): 27 s on 16 vCPUs (AMD EPYC 9755).", "LAK Fermi sheets at 295 K, with their orbits in a magnetic field, in our DFT code (16 atoms): 100 s on 16 vCPUs (Intel Xeon).", "LAK Fermi sheets at 0 K, with their orbits in a magnetic field, in our DFT code (16 atoms): 37 s on 16 vCPUs (Intel Xeon).", "HSE06 Fermi sheets at 295 K, with their orbits in a magnetic field, in our DFT code (16 atoms): 237 s on 16 vCPUs (Intel Xeon).", "HSE06 Fermi sheets at 0 K, with their orbits in a magnetic field, in our DFT code (16 atoms): 112 s on 16 vCPUs (Intel Xeon).", "r²SCAN with spin–orbit coupling Fermi sheets at 295 K, with their orbits in a magnetic field, in our DFT code (16 atoms): 106 s on 16 vCPUs (AMD EPYC).", "r²SCAN with spin–orbit coupling Fermi sheets at 0 K, with their orbits in a magnetic field, in our DFT code (16 atoms): 276 s on 16 vCPUs (Intel Xeon)."]}